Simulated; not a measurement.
{"formula": "LaPdCu2Ga2", "space_group": "Cmmm", "property": "Bader charges", "method": {"name": "r²SCAN, with Bader's analysis of the density", "program": "our DFT code", "known_error": "In our tests on over 100 crystals, our DFT code's and VASP's mean charges of an element differed by 0.01 e in the median, and by about 0.3 e at most, in perchlorates, where our DFT code's match a calculation with all the electrons."}, "notes": ["A Bader charge is not an oxidation state: in a salt it's usually smaller, and in an alloy it also counts how the atoms share the space.", "Our own script averages the atoms' charges, and gives any maximum of the density on a bond between two like atoms of a non-metal or metalloid to those atoms.", "Electrons between the atoms, as in an electride, count as an atom's unless the density has a maximum there."], "structure": {"cell": {"a": 5.258, "b": 9.979, "c": 3.952}, "sites": [["La", "2a", 0, 0, 0], ["Pd", "2c", 0.5, 0, 0.5], ["Cu", "4f", 0.25, 0.25, 0.5], ["Ga", "4i", 0, 0.3206, 0]], "relaxed_in": "r²SCAN", "starting_structure": "a calculated one from the Open Quantum Materials Database"}, "values": {"mean_charges_e": {"La": 1.5, "Pd": -0.8, "Cu": -0.36, "Ga": 0.01}, "mean_basin_volumes_Å3": {"La": 21.9, "Pd": 20.9, "Cu": 15.2, "Ga": 15.2}}, "ground_state": {"method": "r²SCAN", "program": "our DFT code", "energy_above_hull_meV_per_atom": 81, "magnetic_order": "none"}, "run_times": {"this_property": ["Our DFT code, r²SCAN single point with Bader charges (6 atoms, 840 k-points): 27 s on 4 vCPUs (AMD EPYC)."]}}